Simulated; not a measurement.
{"formula": "Ni2IrZn", "space_group": "Cm", "property": "plasma frequency and Fermi velocity", "method": {"name": "r²SCAN", "program": "The DFT code and BoltzTraP2 26.3.1", "known_error": "In our tests on 28 metals, its plasma frequencies missed the measured ones by 13% in the median and were mostly too high, most of all in the magnets Fe and FeSn, at 1.7 and 2.6 times the measured."}, "notes": ["BoltzTraP2 interpolated the bands from 1675 irreducible k-points. The sums over the Fermi surface are at 300 K, without spin–orbit coupling. The plasma frequency is Drude's, unscreened. All electrons are taken to have one mean free path λ, which isn't calculated. Correlations that make electrons heavier are left out.", "These are the figures of the magnetic order that is given, and can change much with that order.", "The remaining notes are on the crystal's structure and ground state.", "r²SCAN can give a metal moments that are too large, or that the real one lacks, and can choose the wrong order."], "caution": "The crystal's structure or ground state is in some doubt; see the notes after the results.", "structure": {"cell": {"a": 8.504, "b": 2.634, "c": 4.418, "beta": 101.3}, "sites": [["Ni", "2a", 0, 0, 0], ["Ni", "2a", 0.2523, 0, 0.7427], ["Ir", "2a", 0.5042, 0, 0.5133], ["Zn", "2a", 0.7487, 0, 0.2295]], "relaxed_in": "r²SCAN", "starting_structure": "a calculated one from the Alexandria database"}, "values": {"plasma_frequency_eV": 3.74, "rms_fermi_velocity_1e5_m_per_s": 2.85, "resistivity_times_mean_free_path_1e-16_ohm_m2": 11.4, "lowest_plasma_frequency_eV": 2.53, "highest_plasma_frequency_eV": 4.85, "resistivity_times_mean_free_path_along_best_axis_1e-16_ohm_m2": 7.48, "resistivity_times_mean_free_path_along_worst_axis_1e-16_ohm_m2": 19.3}, "ground_state": {"method": "r²SCAN", "program": "dft", "energy_above_hull_meV_per_atom": 36, "magnetic_order": "antiferromagnetic"}, "notes_on_the_results": {"notes": ["The plasma frequency is 4.85 eV along b, 3.47 at 2° from c and 2.53 at 2° from the normal to the bc plane, with a root mean square of 3.74. On their own k-mesh, these sums have 0.80 states per eV and atom at the Fermi level.", "The resistivity times λ is 7.48 × 10⁻¹⁶ Ω m² along b, 13.1 at 4° from c and 19.3 at 4° from the normal to the bc plane, with a harmonic mean of 11.4.", "The remaining notes are on the crystal's structure and ground state.", "Another structure of this formula, one from Alexandria in space group Cmmm, lies 25 meV per atom below the crystal."]}, "run_times": {"this_property": ["r²SCAN single point with band energies, 7 runs (8 atoms, 2,592 k-points, spin-polarised): from 55 s (bands at 239 k-points) to 1.9 min (bands at 574 k-points) on 16 vCPUs (Intel Xeon), summing to 11 min.", "BoltzTraP2, band interpolation and Boltzmann transport, 3 runs (8 atoms, 18 bands): from 5 s (239 irreducible k-points) to 16 s (1,675 irreducible k-points) on 4 vCPUs (AMD EPYC), summing to 27 s.", "Together these used 2.9 vCPU-hours."]}}